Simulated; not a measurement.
{"formula": "Ca3MoO6", "space_group": "R-3", "property": "surface energy and band edges", "of": {"face": "(2 1 -3 4)", "termination": "Ca, with CaO3 at 0.15 Å beneath it as cut"}, "method": {"name": "r²SCAN on a slab, with HSE06 for the band edges that are marked so", "program": "dft", "known_error": "In our tests on ten faces, ionisation energies were on average 0.4 eV off in HSE06 and 0.8 in r²SCAN, and up to 1.1 and 1.7 too low (MgO), and seven faces' affinities 0.3 and 0.4 eV off on average, and up to 0.9 and 1.2; the surface energy is untested."}, "notes": ["The band edges are the crystal's own, and leave out the face's states in the gap.", "The cut breaks 11.8 Ca–O (2.30 to 2.43 Å) and 3.0 Mo–O (1.92 to 1.93 Å) bonds per nm², for the two new faces together.", "The slab is bare and stoichiometric. A learned potential (PET-OMat) chose its cut and starting positions, from which r²SCAN relaxed it, with its middle held. A reconstruction may have been missed.", "The remaining notes are on the crystal's structure and ground state.", "The gap in r²SCAN is typically 20 to 30% too narrow, by our tests."], "values": {"surface_energy_J_per_m2": 0.96, "ionisation_energy_eV": 5.58, "electron_affinity_eV": 2.59, "ionisation_energy_hse06_eV": 6.31, "electron_affinity_hse06_eV": 2.29, "gap_at_face_eV": 1.96, "filled_surface_states_above_valence_top_eV": 1.03, "tensile_surface_stress_averaged_over_directions_N_per_m": 0.1, "outer_atoms_move_out_from_slab_middle_A": {"Ca": -0.23}}, "structure": {"cell": {"a": 9.346, "c": 10.939}, "sites": [["Ca", "18f", 0.0422, 0.2699, 0.2047], ["Mo", "3a", 0, 0, 0], ["Mo", "3b", 0, 0, 0.5], ["O", "18f", 0.0264, 0.1776, 0.8962], ["O", "18f", 0.027, 0.1851, 0.4037]], "relaxed_in": "r²SCAN", "starting_structure": "a calculated one from the Alexandria database", "slab": {"atoms": 180, "thickness_A": 18.4, "surface_cell": {"a": 6.51, "b": 20.78, "gamma": 88.9}}}, "ground_state": {"method": "r²SCAN", "program": "dft", "energy_above_hull_meV_per_atom": 0, "magnetic_order": "none"}, "run_times": {"this_property": ["The learned potential PET-OMat, first guess at the structure, which DFT may not use (20 atoms): 10 s on 4 vCPUs (AMD EPYC).", "The learned potential PET-OMat, screening and relaxations of candidate slabs, 3 runs (at most 128 atoms): from 2.7 min (1 face) to 11 min (14 faces) on 16 vCPUs, summing to 16 min.", "r²SCAN relaxation in a fixed cell, 6 runs (cell with vacuum): from 18 s (60 atoms, 6 k-points, 6 steps) to 1.9 min (180 atoms, 3 k-points, 6 steps) on 16 vCPUs (AMD EPYC), summing to 5.8 min.", "r²SCAN single point, 10 runs (cell with vacuum): from 19 s (60 atoms, 4 k-points) to 1.9 min (100 atoms, 12 k-points) on 16 vCPUs, summing to 9.6 min.", "r²SCAN single point, 3 runs (20 atoms): from 22 s (48 k-points) to 31 s (72 k-points) on 4 vCPUs (Intel Xeon), summing to 84 s.", "r²SCAN single point with band energies, 3 runs (cell with vacuum): from 84 s (100 atoms, 12 k-points, bands at 17 k-points) to 2.9 min (180 atoms, 4 k-points, bands at 11 k-points) on 16 vCPUs (AMD EPYC), summing to 7.1 min.", "r²SCAN single point with band energies, 2 runs (20 atoms, bands at 1 k-point): 9 s (32 k-points) and 12 s (54 k-points) on 4 vCPUs (AMD EPYC).", "HSE06 single point with band energies (20 atoms, 54 k-points, bands at 1 k-point): 21 s on 16 vCPUs (AMD EPYC).", "HSE06 single point (120 atoms, 2 k-points, cell with vacuum): 54 min on 32 vCPUs (Intel Xeon).", "HSE06 single point, 2 runs (60 atoms, 4 k-points, cell with vacuum): 16 to 18 min each on 16 vCPUs (AMD EPYC).", "Together these used 48 vCPU-hours.", "These runs were for 3 cuts of its faces together."]}}